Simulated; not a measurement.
{"formula": "Ba2GeAsN", "space_group": "P2_1/m", "property": "band gap under pressure", "method": {"name": "r²SCAN+rVV10, from cells of slightly less and more volume with the shape and atoms relaxed, at 0 K", "program": "dft", "known_error": "In our tests of r²SCAN on nine mostly stiff crystals without moments, the gap's dE/d ln V was on average 1.0 eV from the measured one and its dE/dP 7 meV per GPa, though a soft crystal's error per GPa can be many times that."}, "caution": "Some of these results are doubtful; see the notes after them.", "values": {"gap_slope_with_pressure_meV_per_GPa": 30.0, "gap_slope_with_log_volume_eV": -1.34, "least_direct_gap_slope_with_log_volume_eV": -0.11, "hydrostatic_bulk_modulus_GPa": 44.7}, "structure": {"cell": {"a": 7.047, "b": 4.158, "c": 9.607, "beta": 110.07}, "sites": [["Ba", "2e", 0.197, 0.25, 0.3886], ["Ba", "2e", 0.7572, 0.25, 0.9789], ["Ge", "2e", 0.1649, 0.25, 0.709], ["As", "2e", 0.5969, 0.25, 0.2736], ["N", "2e", 0.0327, 0.25, 0.8443]], "relaxed_in": "r²SCAN+rVV10", "starting_structure": "a calculated one from the Alexandria database"}, "ground_state": {"method": "r²SCAN+rVV10", "program": "dft", "energy_above_hull_meV_per_atom": 95, "band_gap_eV": 0.19, "magnetic_order": "none"}, "notes_on_the_results": {"notes": ["With 1% less and more volume (steps of 0.01 in ln V), and the shape and atoms relaxed, the pressure changes by +0.46 and −0.44 GPa, which is a bulk modulus of 44.7 GPa. Each 1% of volume changes a by 0.23%, b by 0.46% and c by 0.26%, and the angles too.", "The r²SCAN+rVV10 gap changes by +14 meV when squeezed and by −13 meV when stretched, so dE/d ln V is −1.34 eV and dE/dP is 30.0 meV per GPa.", "The least direct gap changes by +2 meV when squeezed and by 0 meV when stretched, so its dE/d ln V is −0.11 eV and its dE/dP is 2.5 meV per GPa. The two sides differ, so that slope is rough.", "A slope of under 1 eV in the volume is within the method's error, so even its sign is unsure.", "The remaining notes are on the crystal's structure and ground state.", "In r²SCAN+rVV10, a gap as narrow as this crystal's is often half the real one, or less."]}, "run_times": {"this_property": ["r²SCAN+rVV10 relaxation in a fixed cell, 9 runs (10 atoms, 144 k-points): from 9 s (3 steps) to 37 s (6 steps) on 16 vCPUs, summing to 2.8 min.", "r²SCAN+rVV10 single point with band energies, 3 runs (10 atoms, 96 k-points, bands at 166 k-points): 8 to 12 s each on 16 vCPUs, summing to 31 s.", "Together these used 52 vCPU-minutes."]}}